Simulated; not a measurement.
{"formula": "HfTiCSb", "space_group": "P6_3mc", "property": "Mössbauer parameters", "of": {"nucleus": "121Sb"}, "method": {"name": "r²SCAN", "program": "dft", "known_error": "In our tests its isomer shifts missed 16 measured ones by 0.5 mm/s on average, and its quadrupole couplings missed 83 measured ones of various elements, three of them Sb's, by 10% in the median."}, "notes": ["The parameters are for atoms at rest. Velocities are for the γ ray of 37.13 keV. The coupling is eQVzz, for the ground level's tabulated quadrupole moment Q of −543 mb (Stone, IAEA, INDC(NDS)-0833, 2021).", "The isomer shift is against InSb, from the density at the nucleus by a straight line that is fitted to the measured shifts of 16 sites. In our tests that line put InSb itself at +0.47 mm/s, and not at zero. How well it ranks similar crystals hasn't been tested.", "Spin–orbit coupling is left out, which can move the gradients at and beside Hf and Sb. In our tests it moved some heavy elements' by next to nothing, and Bi's in Bi₂Se₃ by over half."], "values": {"sites": {"Sb": {"isomer_shift_mm_per_s": 0.22, "quadrupole_coupling_mm_per_s": 9.22, "Vzz_1e21_V_per_m2": -21.0, "asymmetry": 0, "Vzz_axis": "along c"}}}, "structure": {"cell": {"a": 3.337, "c": 13.393}, "sites": [["Hf", "2b", "1/3", "2/3", 0], ["Ti", "2b", "1/3", "2/3", 0.3299], ["C", "2a", 0, 0, 0.41], ["Sb", "2b", "1/3", "2/3", 0.6714]], "relaxed_in": "r²SCAN", "starting_structure": "a calculated one from the Open Quantum Materials Database"}, "ground_state": {"method": "r²SCAN", "program": "dft", "energy_above_hull_meV_per_atom": 39, "magnetic_order": "none"}, "notes_on_the_results": {"notes": ["By Löwdin's projections, Sb's valence shell holds 1.59 s and 3.59 p electrons, of which the p orbital along the axis of Vzz holds 1.35 electrons, and the two across it 1.12 each on average. These counts move charge from anions to cations, so they compare only between sites with like neighbours, and to about 0.03 electron. In our tests such counts followed large changes of a gradient, but not always those of about 10%. In a few test crystals an s electron was worth about −19 mm/s of shift, and a p electron +1."]}, "run_times": {"this_property": ["r²SCAN single point with electric field gradients (8 atoms, 3,456 k-points): 24 s on 16 vCPUs (AMD EPYC).", "r²SCAN single point with electric field gradients (8 atoms, 1,805 k-points): 37 s on 4 vCPUs (AMD EPYC).", "r²SCAN single point (8 atoms, 900 k-points): 34 s on 4 vCPUs (AMD EPYC).", "Together these used 11 vCPU-minutes."]}}